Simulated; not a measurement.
{"formula": "BaNb4O6", "space_group": "P4/mmm", "property": "orbital make-up of the electronic states", "method": {"name": "r²SCAN, with Löwdin's projections of the states", "program": "our DFT code", "known_error": "In our tests on 61 crystals, our DFT code and VASP agreed within 0.05 eV on a centre and 1 point on a share nine times in ten, but another choice of orbitals often changes a share by 10 to 60% of itself, and typically moves a centre by 0.1 eV, or by 0.3 for an early metal's d and 0.7 for a metal's p."}, "notes": ["Our DFT code projects the states on free atoms' orbitals, made orthogonal by Löwdin's method, and our own script averages over energy, so counts and shares are approximate.", "A shell's centre is the mean energy of the middle 80% of its filled states, over all its element's atoms, and its marks are the means around their 10% and 90% points. Its count includes its share of the bonds, so a formally empty shell has one too.", "What a shell has below the lowest energy that is counted, as in the 2s bands of N, O and F, is left out, so its count can be short.", "Energies are from the Fermi level, and states are counted down to −12 eV, or −17 for Ba 5p. A shell may have gaps between its marks, so its centre is a mean and needn't be a level. Weight in a distant band can pull a mark far out, and the centre too.", "Densities of states are of both spins, and are converged to about 5%, except beside narrow peaks and in dips. Those at the Fermi level are averaged over about 0.1 eV, so beside a steep edge they take in its tail.", "The rest of the states lies in shells that aren't named, such as most elements' outer s, or in no orbital, as between the atoms. Most metals' empty p shells aren't projected on, so their neighbours' counts and shares take in part of that weight.", "The empty d shell of Ba is projected on for the shares, and not for the counts.", "The d shell of Ba is wide enough to take in part of the neighbours' states, so its weight at the Fermi level can be too high.", "These states are calculated without spin–orbit coupling, which would split Ba 5p."], "values": {"filled_shells": {"Ba 5p": {"electrons_per_atom": 5.9, "centre_eV": -13.57, "lower_mark_eV": -13.7, "upper_mark_eV": -12.3}, "Nb 4d": {"electrons_per_atom": 3.4, "centre_eV": -3.61, "lower_mark_eV": -7.5, "upper_mark_eV": -0.6}, "O 2p": {"electrons_per_atom": 4.9, "centre_eV": -5.82, "lower_mark_eV": -7.6, "upper_mark_eV": -3.9}}, "states_at_the_fermi_level_per_eV_per_atom": 0.21, "mean_states_per_eV_per_atom_in_ranges_from_the_fermi_level": {"−1.5 to 0 eV": 0.26, "−0.3 to 0 eV": 0.23, "0 to 0.3 eV": 0.22, "0 to 1.5 eV": 0.39}, "shares_at_the_fermi_level_percent": {"Nb 4d": 84, "O 2p": 11, "Ba 5d": 1, "the rest": 4}, "states_at_the_fermi_level_per_eV_per_atom_of_its_element": {"Ba 5d": 0.031, "Nb 4d": 0.48, "O 2p": 0.044}}, "structure": {"cell": {"a": 4.192, "c": 8.215}, "sites": [["Ba", "1a", 0, 0, 0], ["Nb", "2e", 0, 0.5, 0.5], ["Nb", "2h", 0.5, 0.5, 0.2536], ["O", "1b", 0, 0, 0.5], ["O", "1c", 0.5, 0.5, 0], ["O", "4i", 0, 0.5, 0.243]], "relaxed_in": "r²SCAN", "starting_structure": "a calculated one from the Materials Project"}, "ground_state": {"method": "r²SCAN", "program": "our DFT code", "energy_above_hull_meV_per_atom": 0, "magnetic_order": "none"}, "notes_on_the_results": {"notes": ["Within 1.5 eV of the Fermi level the density of states, per eV and atom and averaged over about 0.1 eV, is highest (0.77) at +1.35 eV. Within 1.5 eV of the Fermi level it is lowest (0.18) at −1.20 eV."]}, "run_times": {"this_property": ["Our DFT code, r²SCAN single point with density of states, 2 runs (11 atoms, 405 k-points, 2,048-point k-mesh for the density of states): 8 to 9 s each on 16 vCPUs (AMD EPYC).", "Of these, the runs added for the analysis of the shells used 2.4 vCPU-minutes.", "Of these, the runs added for the analysis of the Fermi level used 2.1 vCPU-minutes."]}}